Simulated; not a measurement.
{"material": "amorphous SiO₂/largely crystalline HfO₂ with an oxide layer of 75% Rb and 25% Mg", "family": "dipole layers between amorphous silica and largely crystalline hafnia", "design": {"dopant": "Rb", "codopant": "Mg", "share": 25}, "added_cations_1e14_per_cm2": {"Mg": 1.81, "Rb": 5.44}, "method": "Learned potentials made this structure. NEP89 quenched the two films, and PET-MAD relaxed them, and then, with every mass set to 25 u, melted the middle of the stack at 5000 K, held it at 3200 K for 4.5 ps, cooled it to 1400 K in 9 ps and then to 100 K, and relaxed it. r²SCAN at 500 eV (PAW, Γ point, dipole correction) then relaxed it for up to 12 steps, towards 0.12 eV/Å. Atoms tagged 0 stayed where the potentials put them, and those tagged 2 moved as one body. The undoped stacks' and crystalline oxides' values were calculated beforehand in the DFT code, with the same PAW files. A threshold shift is the vacuum step of a blank, which is the same stack with a layer of HfO₂, less this stack's.", "check_against_measurements": "This method missed its check: for six elements, differences between mean shifts were 0.32 V off, where 0.25 was allowed and predicting no change gives 0.44. That supports a large change's direction, and not its size. The other quantities are unchecked. No measured shift was compared for Rb.", "limits": "There is no silicon channel, gate metal or fixed charge, and the layer was put at the interface by hand. The potentials have no explicit long-range electrostatics. PET-MAD's energies favour large dipoles more than r²SCAN's do, so it probably exaggerates differences between layers. The slab's free faces can set its gap. The melt's height is fixed by an assumed volume for each oxide, which the added thickness mostly repeats.", "note": "This is one small glass. Its step scatters from glass to glass by 0.6 to 1.2 V, depending on the layer, so only the mean of many is a prediction. A state's shares are as the DFT code divides it among the atoms, and another division would give other shares.", "zero_of_the_shifts": "The blank only adds HfO₂ to HfO₂, which should shift nothing, yet its vacuum step lies 0.26 ± 0.05 V from that of the stack with no layer, for an unknown cause. So the zero of these shifts is unsure by about that much, and those from the blank were mostly more negative than the measured ones.", "threshold_shift_of_all_cells_V": {"mean": -1.719, "standard_error": 0.12, "cells": 122, "mean_from_the_stack_with_no_layer": -1.463}, "r2SCAN": {"vacuum_step_hafnia_less_silica_eV": -1.897, "slab_gap_eV": 3.24, "highest_filled_state_shares": {"O": 0.93, "Si": 0.06, "Hf": 0.0, "Rb": 0.0, "Mg": 0.02}, "lowest_empty_state_shares": {"O": 0.39, "Si": 0.0, "Hf": 0.61, "Rb": 0.0, "Mg": 0.0}, "threshold_shift_V": 0.067, "largest_force_left_eV_per_angstrom": 0.119, "dopants": {"Mg": {"effective_coordination_number": 3.65, "oxygen_bond_angstrom": 1.937, "share_of_its_oxygens_on_Si": 1.0, "share_of_its_oxygens_on_Hf": 0.12}, "Rb": {"effective_coordination_number": 6.29, "oxygen_bond_angstrom": 2.929, "share_of_its_oxygens_on_Si": 0.77, "share_of_its_oxygens_on_Hf": 0.37}}, "Si_O_Si_bridges": 42, "oxygens_on_one_Si": 12, "O_O_bonds": 0}, "structure_from_the_learned_potentials": {"cell_angstrom": [10.5, 10.5, 29.0], "elements": "O O Si O O Si O O O O Si Si O Si O O Si Si Si O Si O O O Si Si O O O O Si Si O O O O Si O O O O O Si O Si Si O Si O O O O Si O O O O O O O O Si O Si Si Si O O Si O O O O O Hf O O O O O O Hf Hf Hf Hf O Hf Hf O O O O O O O Hf O Hf O O O O O O Hf O Hf Hf O O Hf O Hf O O O O O Hf Hf Hf O O Hf O O O Hf O O O Hf Hf O O Hf O O O O Hf Hf O O Rb Mg O Mg O Rb Rb Rb O Rb O O Rb", "tags": "1001110011011110011100101001010001101000000101000011000101100111111101012112212121111221111122222121122112221122212211111111222211122122121122221111111111111", "positions_angstrom": [[8.114, 7.88, 12.494], [4.109, 6.675, 7.479], [1.584, 4.051, 8.002], [8.028, 10.454, 13.234], [8.531, 5.156, 11.813], [1.755, 4.594, 11.266], [2.352, 7.379, 5.726], [8.678, 5.124, 7.62], [2.642, 3.411, 11.926], [8.855, 3.452, 9.789], [1.629, 8.667, 6.447], [7.571, 6.288, 12.48], [1.019, 8.213, 13.262], [1.21, 9.004, 9.526], [3.709, 8.061, 12.468], [1.655, 8.47, 8.073], [7.398, 9.168, 8.536], [2.152, 7.491, 16.222], [9.416, 0.953, 12.897], [4.866, 2.237, 12.7], [3.836, 0.393, 6.304], [2.869, 3.189, 7.534], [9.062, 8.533, 14.922], [0.127, 3.354, 7.838], [2.352, 7.385, 13.112], [7.943, 5.652, 6.256], [7.91, 9.407, 5.436], [10.241, 8.653, 9.817], [6.96, 10.434, 7.615], [2.115, 8.128, 10.55], [5.672, 6.67, 7.899], [6.789, 10.482, 5.994], [5.194, 10.15, 5.754], [1.878, 0.041, 9.534], [6.243, 6.158, 11.59], [5.534, 3.272, 6.661], [7.91, 8.942, 13.856], [0.074, 8.82, 5.959], [6.182, 8.06, 8.595], [6.534, 6.389, 6.568], [7.602, 4.289, 5.383], [2.514, 9.981, 6.052], [3.943, 3.288, 6.305], [4.246, 9.581, 10.167], [9.007, 8.393, 6.161], [3.681, 8.19, 10.822], [3.984, 0.674, 7.91], [2.973, 6.073, 6.473], [8.116, 2.613, 7.286], [3.692, 1.853, 5.55], [10.27, 0.878, 14.261], [1.82, 4.507, 9.629], [9.042, 3.619, 8.134], [3.614, 4.779, 5.651], [7.008, 1.477, 5.35], [4.261, 6.791, 10.239], [8.846, 6.849, 5.608], [2.111, 5.91, 12.261], [0.257, 4.136, 11.647], [8.65, 8.45, 7.76], [5.913, 5.393, 8.867], [3.461, 0.366, 9.44], [10.046, 0.288, 11.636], [9.228, 3.754, 11.369], [4.076, 2.78, 11.468], [5.32, 5.579, 10.382], [7.42, 5.881, 14.023], [4.814, 4.118, 10.803], [7.038, 2.917, 6.12], [7.591, 9.629, 10.017], [1.665, 5.462, 7.224], [3.864, 1.705, 10.255], [0.439, 6.01, 23.644], [9.093, 3.855, 17.98], [2.479, 4.294, 19.481], [8.079, 7.751, 21.635], [5.359, 0.756, 21.83], [1.268, 0.894, 17.851], [8.124, 2.499, 23.589], [3.883, 9.484, 19.997], [0.434, 2.51, 23.649], [8.086, 7.91, 19.425], [2.716, 7.778, 19.573], [10.231, 5.744, 17.908], [5.036, 6.04, 17.946], [0.432, 9.512, 23.65], [6.832, 4.25, 23.216], [7.337, 6.899, 15.828], [6.795, 2.198, 19.149], [3.316, 7.505, 17.46], [8.868, 5.844, 16.428], [6.775, 7.278, 17.952], [8.08, 4.248, 21.631], [8.124, 9.496, 23.595], [5.359, 4.255, 21.826], [1.582, 7.761, 23.221], [0.109, 0.758, 21.833], [2.765, 0.766, 19.45], [2.829, 7.767, 21.634], [3.953, 2.604, 20.009], [8.85, 2.522, 12.416], [8.079, 0.747, 21.637], [5.359, 7.759, 21.828], [9.237, 2.407, 20.058], [5.094, 2.74, 18.072], [0.107, 7.76, 21.834], [4.244, 2.506, 22.116], [6.83, 7.751, 23.219], [5.567, 2.539, 16.271], [5.6, 5.987, 16.081], [1.58, 0.76, 23.224], [8.129, 5.995, 23.59], [9.495, 2.505, 22.118], [6.866, 9.526, 19.308], [5.683, 2.504, 23.644], [2.875, 9.512, 23.594], [9.616, 7.852, 18.073], [1.048, 4.081, 17.975], [7.885, 4.011, 19.528], [0.109, 9.654, 17.961], [0.06, 2.4, 18.463], [1.466, 2.478, 19.874], [4.065, 6.175, 19.897], [7.947, 0.608, 19.56], [2.83, 4.258, 21.63], [2.88, 6.01, 23.585], [2.877, 2.514, 23.592], [9.497, 6.004, 22.117], [3.764, 4.376, 17.904], [1.314, 8.948, 16.269], [6.226, 4.634, 18.692], [9.493, 9.507, 22.121], [6.828, 0.75, 23.221], [9.36, 9.534, 19.981], [5.686, 6.004, 23.64], [4.247, 6.007, 22.112], [8.9, 5.905, 19.773], [0.109, 4.255, 21.832], [1.413, 6.161, 19.441], [1.469, 9.35, 19.324], [1.584, 4.258, 23.219], [4.242, 9.508, 22.119], [5.682, 9.504, 23.647], [2.83, 0.764, 21.637], [6.742, 1.46, 10.573], [9.075, 9.231, 11.089], [6.59, 8.524, 14.674], [0.276, 9.444, 14.533], [3.962, 1.071, 17.956], [7.971, 2.972, 15.35], [5.444, 9.733, 16.881], [10.374, 5.655, 14.158], [2.802, 7.118, 14.737], [4.659, 4.798, 13.958], [1.088, 6.352, 16.555], [9.21, 0.703, 17.936], [3.279, 1.508, 14.886]]}, "structure_after_r2SCAN": {"cell_angstrom": [10.5, 10.5, 29.0], "elements": "O O Si O O Si O O O O Si Si O Si O O Si Si Si O Si O O O Si Si O O O O Si Si O O O O Si O O O O O Si O Si Si O Si O O O O Si O O O O O O O O Si O Si Si Si O O Si O O O O O Hf O O O O O O Hf Hf Hf Hf O Hf Hf O O O O O O O Hf O Hf O O O O O O Hf O Hf Hf O O Hf O Hf O O O O O Hf Hf Hf O O Hf O O O Hf O O O Hf Hf O O Hf O O O O Hf Hf O O Rb Mg O Mg O Rb Rb Rb O Rb O O Rb", "tags": "1001110011011110011100101001010001101000000101000011000101100111111101012112212121111221111122222121122112221122212211111111222211122122121122221111111111111", "positions_angstrom": [[8.053, 7.878, 12.433], [4.109, 6.675, 7.479], [1.584, 4.051, 8.002], [7.961, 10.466, 13.11], [8.47, 5.187, 11.722], [1.7, 4.554, 11.241], [2.352, 7.379, 5.726], [8.678, 5.124, 7.62], [2.58, 3.368, 11.917], [8.816, 3.446, 9.759], [1.629, 8.667, 6.447], [7.49, 6.3, 12.393], [0.96, 8.237, 13.088], [1.168, 9.001, 9.509], [3.682, 8.038, 12.408], [1.655, 8.47, 8.073], [7.398, 9.168, 8.536], [1.963, 7.482, 16.033], [9.328, 0.998, 12.826], [4.851, 2.187, 12.588], [3.836, 0.393, 6.304], [2.869, 3.189, 7.534], [9.042, 8.622, 14.808], [0.127, 3.354, 7.838], [2.28, 7.38, 12.975], [7.943, 5.652, 6.256], [7.91, 9.407, 5.436], [10.205, 8.638, 9.81], [6.96, 10.434, 7.615], [2.081, 8.134, 10.534], [5.672, 6.67, 7.899], [6.789, 10.482, 5.994], [5.194, 10.15, 5.754], [1.824, 0.04, 9.509], [6.149, 6.172, 11.54], [5.534, 3.272, 6.661], [7.862, 8.968, 13.768], [0.074, 8.82, 5.959], [6.182, 8.06, 8.595], [6.534, 6.389, 6.568], [7.602, 4.289, 5.383], [2.514, 9.981, 6.052], [3.943, 3.288, 6.305], [4.207, 9.597, 10.14], [9.007, 8.393, 6.161], [3.652, 8.193, 10.767], [3.984, 0.674, 7.91], [2.973, 6.073, 6.473], [8.116, 2.613, 7.286], [3.692, 1.853, 5.55], [10.147, 0.97, 14.215], [1.8, 4.482, 9.618], [9.042, 3.619, 8.134], [3.614, 4.779, 5.651], [7.008, 1.477, 5.35], [4.201, 6.795, 10.161], [8.846, 6.849, 5.608], [2.059, 5.889, 12.181], [0.197, 4.113, 11.628], [8.65, 8.45, 7.76], [5.913, 5.393, 8.867], [3.402, 0.362, 9.412], [10.073, 0.296, 11.646], [9.166, 3.771, 11.325], [4.019, 2.767, 11.409], [5.245, 5.578, 10.341], [7.277, 5.864, 13.913], [4.708, 4.132, 10.756], [7.038, 2.917, 6.12], [7.586, 9.68, 10.001], [1.665, 5.462, 7.224], [3.764, 1.733, 10.184], [0.158, 5.985, 23.378], [8.842, 3.829, 17.726], [2.224, 4.26, 19.22], [7.798, 7.726, 21.369], [5.077, 0.731, 21.564], [1.016, 0.865, 17.601], [7.842, 2.474, 23.323], [3.604, 9.463, 19.736], [0.152, 2.485, 23.383], [7.853, 7.897, 19.188], [2.436, 7.751, 19.326], [9.998, 5.724, 17.698], [4.78, 6.015, 17.732], [0.15, 9.488, 23.384], [6.55, 4.226, 22.951], [7.114, 6.884, 15.69], [6.547, 2.165, 18.846], [3.108, 7.49, 17.27], [8.666, 5.83, 16.216], [6.528, 7.229, 17.77], [7.798, 4.223, 21.365], [7.842, 9.471, 23.329], [5.077, 4.231, 21.561], [1.3, 7.736, 22.955], [-0.173, 0.733, 21.567], [2.496, 0.73, 19.172], [2.548, 7.742, 21.368], [3.684, 2.584, 19.739], [8.738, 2.531, 12.325], [7.798, 0.722, 21.371], [5.077, 7.734, 21.563], [8.978, 2.375, 19.793], [4.832, 2.725, 17.804], [-0.175, 7.735, 21.568], [3.962, 2.481, 21.85], [6.548, 7.726, 22.954], [5.274, 2.592, 15.993], [5.362, 6.006, 15.88], [1.298, 0.736, 22.958], [7.847, 5.97, 23.324], [9.213, 2.48, 21.852], [6.62, 9.504, 19.025], [5.401, 2.479, 23.378], [2.593, 9.487, 23.328], [9.362, 7.838, 17.834], [0.804, 4.054, 17.718], [7.63, 3.974, 19.257], [-0.145, 9.63, 17.632], [-0.194, 2.372, 18.196], [1.197, 2.448, 19.615], [3.796, 6.141, 19.662], [7.695, 0.584, 19.279], [2.549, 4.234, 21.365], [2.598, 5.986, 23.319], [2.596, 2.489, 23.326], [9.215, 5.98, 21.852], [3.506, 4.364, 17.648], [1.18, 8.955, 16.049], [5.963, 4.595, 18.456], [9.211, 9.482, 21.855], [6.547, 0.726, 22.955], [9.1, 9.527, 19.732], [5.405, 5.979, 23.375], [3.965, 5.982, 21.846], [8.654, 5.876, 19.529], [-0.173, 4.23, 21.567], [1.151, 6.127, 19.222], [1.189, 9.294, 19.018], [1.303, 4.233, 22.953], [3.961, 9.483, 21.853], [5.4, 9.479, 23.381], [2.548, 0.74, 21.371], [6.651, 1.567, 10.159], [9.056, 9.266, 11.074], [6.537, 8.553, 14.583], [0.224, 9.519, 14.298], [3.696, 1.054, 17.686], [7.7, 2.973, 15.091], [5.11, 9.656, 16.643], [10.249, 5.722, 13.996], [2.664, 7.088, 14.602], [4.483, 4.69, 13.876], [0.877, 6.376, 16.382], [8.955, 0.673, 17.657], [3.04, 1.457, 14.6]]}, "run_times": ["melt and quench of 2 cells with the learned potential PET-MAD, 64 runs (157 atoms): 2,213 to 6,063 s each on 4 vCPUs (AMD EPYC, Intel Xeon).", "r²SCAN relaxation, 122 runs (157 atoms): 121 to 1,077 s each on 16 vCPUs (AMD EPYC, Intel Xeon).", "HSE06 single point, 4 runs (157 atoms): 434 to 821 s each on 16 vCPUs (AMD EPYC, Intel Xeon)."]}